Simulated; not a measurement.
{"formula": "Cs2LiCrH6", "space_group": "P-3m1", "property": "electric field gradients and quadrupole couplings", "method": {"name": "r²SCAN", "program": "dft", "known_error": "In our tests on 74 crystals, none a known magnet or with a U, 83 quadrupole couplings lay typically 10% from the measured ones, but small ones can be far off, and in four salts with nearly degenerate d orbitals Fe's Mössbauer splittings were mostly 1.6 to 3 times too large."}, "notes": ["The gradients are for atoms at rest. Vzz is the tensor's principal value of largest size. A coupling is the size of eQVzz/h, for the isotope's tabulated quadrupole moment Q (Stone, IAEA, INDC(NDS)-0833, 2021).", "The gradients are those of the magnetic state, whose order, uneven filling of the orbitals or slight distortion can give a site a gradient or an asymmetry that the structure's symmetry forbids. Where it makes a site's atoms differ, the largest is given. An NQR line leaves out the hyperfine field of that order, which would split it.", "Our tests had no ²H.", "The remaining notes are on the crystal's structure and ground state.", "r²SCAN can choose the wrong magnetic order, or give one to a crystal that really has none."], "caution": "The crystal's structure or ground state is in some doubt; see the notes after the results.", "structure": {"cell": {"a": 6.257, "c": 5.012}, "sites": [["Cs", "2d", "1/3", "2/3", 0.2352], ["Li", "1a", 0, 0, 0], ["Cr", "1b", 0, 0, 0.5], ["H", "6i", 0.1274, 0.8726, 0.7139]], "relaxed_in": "r²SCAN", "starting_structure": "a guess, made by putting other elements into another crystal's structure, and relaxing or resizing it with learned potentials"}, "values": {"sites": {"Cs": {"Vzz_1e21_V_per_m2": 6.11, "asymmetry": 0.0, "isotope": "133Cs", "quadrupole_coupling_size_MHz": 0.507, "highest_NQR_line_MHz": 0.109}, "Li": {"Vzz_1e21_V_per_m2": -0.148, "asymmetry": 0.0, "Vzz_axis": "along c", "isotope": "7Li", "quadrupole_coupling_size_MHz": 0.143, "highest_NQR_line_MHz": 0.072}, "Cr": {"Vzz_1e21_V_per_m2": -0.82, "asymmetry": 0.0, "isotope": "53Cr", "quadrupole_coupling_size_MHz": 2.97, "highest_NQR_line_MHz": 1.49}, "H": {"Vzz_1e21_V_per_m2": 0.59, "asymmetry": 0.25, "isotope": "2H", "quadrupole_coupling_size_MHz": 0.041, "highest_NQR_line_MHz": 0.033}}}, "ground_state": {"method": "r²SCAN", "program": "dft", "energy_above_hull_meV_per_atom": 0, "magnetic_order": "antiferromagnetic"}, "notes_on_the_results": {"notes": ["The remaining notes are on the crystal's structure and ground state.", "Without a U, the gap in r²SCAN of a compound with moments on an open d shell can be several times too narrow."]}, "run_times": {"this_property": ["r²SCAN single point with electric field gradients (20 atoms, 144 k-points, spin-polarised): 7 s on 16 vCPUs (AMD EPYC)."]}}